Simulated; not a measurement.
{"formula": "Hf6NbIr5", "space_group": "Cmmm", "property": "electric field gradients and quadrupole couplings", "method": {"name": "r²SCAN", "program": "dft", "known_error": "In our tests on 74 crystals, 83 quadrupole couplings of various elements lay typically 10% from the measured ones, and within 25% four times in five, though small ones can be far off."}, "notes": ["Spin–orbit coupling is left out, which can move the gradients at and beside Hf and Ir. In our tests it moved some heavy elements' by next to nothing, and Bi's in Bi₂Se₃ by over half."], "caution": "Some of these results are doubtful; see the notes after them.", "structure": {"cell": {"a": 4.583, "b": 13.775, "c": 6.678}, "sites": [["Hf", "4k", 0, 0, 0.251], ["Hf", "8n", 0, 0.3328, 0.2498], ["Nb", "2b", 0.5, 0, 0], ["Ir", "2c", 0.5, 0, 0.5], ["Ir", "4i", 0, 0.1689, 0], ["Ir", "4j", 0, 0.1678, 0.5]], "relaxed_in": "r²SCAN", "starting_structure": "a calculated one from the Alexandria database"}, "values": {"sites": null}, "ground_state": {"method": "r²SCAN", "program": "dft", "energy_above_hull_meV_per_atom": 43, "magnetic_order": "none"}, "notes_on_the_results": {"notes": ["The gradients are for atoms at rest. Vzz is the tensor's principal value of largest size, in 10²¹ V/m², and η its asymmetry. C_Q is the size of eQVzz/h, for ¹⁹¹Ir, which has spin 3/2 and Q = +816 mb (Stone, IAEA, INDC(NDS)-0833, 2021). A site's number counts its element's sites in the structure's order. None is given as a value, since a gradient at Ir didn't settle.", "At Ir1, Vzz = −26.0 along c and η = 0.04, so ¹⁹¹Ir has C_Q = 514 MHz and its NQR line at 257 MHz.", "At Ir2, Vzz = +17.6 along c and η = 0.03, so ¹⁹¹Ir has C_Q = 347 MHz and its NQR line at 174 MHz.", "The gradient at Ir3 didn't settle, since its Vzz of about +1.94 changes by 1.23 on a coarser mesh of k-points.", "By Löwdin's projections, Ir1's d orbitals hold 7.96 electrons, and dxy + dx²−y² − (dxz + dyz)/2 − dz² is +0.04, with z along the axis of Vzz; Ir2's d orbitals hold 7.94 electrons, and dxy + dx²−y² − (dxz + dyz)/2 − dz² is −0.09, with z along the axis of Vzz. These counts move charge from anions to cations, so they compare only between sites with like neighbours, and to about 0.03 electron. A positive imbalance makes Vzz more positive, but uneven p orbitals, which aren't counted, often outweigh it.", "Vzz at other sites: Hf1 −4.55, Hf2 −2.84 (with η = 0.94, so of unsure sign), Nb +1.35 (with η = 0.94, so of unsure sign).", "At another element's site that isn't called unsure, a coarser mesh of k-points may change the gradient by up to a quarter, or by 0.04 × 10²¹ V/m² where it is small."]}, "run_times": {"this_property": ["r²SCAN single point with electric field gradients, 2 runs (12 atoms, 800 eV cutoff): 2.6 min (432 k-points) and 3.3 min (900 k-points) on 16 vCPUs (Intel Xeon).", "r²SCAN single point (12 atoms, 432 k-points): 56 s on 16 vCPUs (Intel Xeon).", "Together these used 1.8 vCPU-hours."]}}